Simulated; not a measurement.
{"material": "Hf(0001) on NaF(001) (rock salt structure)", "family": "metal films on oxides and halides", "design": {"metal": "Hf(0001)", "substrate": "NaF(001)"}, "interface": "Hf(0001) on NaF(001) (rock salt structure)", "metal_structure": "hcp", "model": "A clean film on a clean face, at 0 K. It is strained to a common cell with at least six of its atoms to a layer, and never to a smaller one or a multiple of that, even where the two lattices match, so it usually meets the face at many different sites. The work of adhesion is the work to part them, or twice the metal's surface energy if that is less. The contact angle follows from it by the Young–Dupré equation.", "method": "r²SCAN+rVV10 with PAW at 450 eV, in the DFT code. The learned potential PET-MAD searched for the face's reconstruction and the film's placing, and DFT relaxed the lowest that it found, with the ceramic's lower half held and the film's outer layers rigid. There is no dipole correction. Each material's crystal and surface energy, and an insulator's band edges, were calculated once beforehand, and aren't among this design's timed runs.", "check_against_measurements": {"summary": "The work of adhesion was compared with published wetting, mostly read at second hand (Harding 1970, Ogino 1973, Li 1992, Gladkikh 2015, and others). Nearly all is of liquid drops, whose works were divided by 0.78, the median ratio of the liquids' measured tensions to the calculated surface energies. On 46 pairs, changes were 0.73 J/m² off, against 0.84 for predicting none, but changes of substrate alone were no better than predicting none, and Fe, Co and Ni on silica came out about 1 J/m² too low. So the least change is supported only for a change of metal. A single contact angle, fitted to all pairs, does better, at 0.60. Pairs that reacted in the laboratory were left out, though some are allowed here, such as Ti on MgO. The angle was not scored, and the height and the barrier are unchecked. Three pairs that were found later, on Y₂O₃ and BaTiO₃, were missed by 0.4 to 0.6 J/m², and leave those figures nearly as they are. Only 16 of the listed crystals were compared, so the rest are unchecked, as are films of Sb, Bi and compounds.", "properties": {"work of adhesion": {"bar": "missed, with an error in a change of 0.73 J/m² where at most 0.45 was allowed, and 73% of signs right where 80% were needed", "least_change_taken_as_resolved": "0.8 J/m²"}}, "failed": {"a work of adhesion's change between two substrates": "an error in a change of 0.68 J/m², against a bar of 0.45 and 0.60 for predicting no change"}}, "work_of_adhesion_J_per_m2": 0.52, "work_to_part_J_per_m2": 0.52, "work_to_part_before_sides_relax_J_per_m2": 1.32, "work_to_part_by_PET_MAD_J_per_m2": 0.63, "given_back_as_sides_relax_J_per_m2": {"film": 0.29, "ceramic": 0.51}, "contact_angle_degrees": 139, "metal_surface_energy_J_per_m2": 2.17, "ceramic_surface_energy_mean_of_both_faces_J_per_m2": 0.44, "first_layer_above_highest_ceramic_atom_angstrom": 2.48, "first_layer_to_nearest_ceramic_atom": {"Hf–F": {"least_angstrom": 2.11, "mean_angstrom": 3.33, "film_atoms": 12, "film_atoms_near_the_least": 4, "near_means_within_angstrom": 0.35}, "Hf–Na": {"least_angstrom": 3.34, "mean_angstrom": 3.49, "film_atoms": 12, "film_atoms_near_the_least": 12, "near_means_within_angstrom": 0.35}}, "in_the_top_angstrom_of_a_cell_of_the_bare_face": "1 F and 1 Na", "area_angstrom2": 104.5, "film_principal_strains": [0.0489, -0.0559], "angle_as_laid_between_film_shortest_in_plane_bond_and_face_shortest_repeat_degrees": 14.0, "k_mesh": [3, 2, 1], "electron_barrier_with_HSE06_edges_eV": 2.3, "ceramic_HSE06_gap_on_its_mesh_eV": 8.73, "barrier_range_over_the_middle_atoms_eV": 0.73, "barrier_definition": "The bulk's HSE06 conduction edge, lined up on the electrostatic potential at the slab's middle atoms, less the slab's r²SCAN+rVV10 Fermi level. The range is the span of those atoms' line-ups. That span is between single sites of a thin, relaxed slab, and isn't the mean's error. In 173 test designs the innermost atoms alone moved the mean by at most about 0.25 eV.", "bulk_HSE06_and_r2SCAN_edges_seconds_on_16_CPUs": 4, "structure_relaxed_by_PET_MAD": {"cell_angstrom": [[-6.464, 6.464, 0.0], [-9.696, -6.464, 0.0], [0.0, 0.0, 28.854]], "elements": ["F", "F", "F", "F", "F", "F", "F", "F", "F", "F", "Na", "Na", "Na", "Na", "Na", "Na", "Na", "Na", "Na", "Na", "F", "F", "F", "F", "F", "F", "F", "F", "F", "F", "Na", "Na", "Na", "Na", "Na", "Na", "Na", "Na", "Na", "Na", "F", "F", "F", "F", "F", "F", "F", "F", "F", "F", "Na", "Na", "Na", "Na", "Na", "Na", "Na", "Na", "Na", "Na", "F", "F", "F", "F", "F", "F", "F", "F", "F", "F", "Na", "Na", "Na", "Na", "Na", "Na", "Na", "Na", "Na", "Na", "Hf", "Hf", "Hf", "Hf", "Hf", "Hf", "Hf", "Hf", "Hf", "Hf", "Hf", "Hf", "Hf", "Hf", "Hf", "Hf", "Hf", "Hf", "Hf", "Hf", "Hf", "Hf", "Hf", "Hf", "Hf", "Hf", "Hf", "Hf", "Hf", "Hf", "Hf", "Hf", "Hf", "Hf", "Hf", "Hf", "Hf", "Hf", "Hf", "Hf", "Hf", "Hf", "Hf", "Hf", "Hf", "Hf", "Hf", "Hf"], "positions_angstrom": [[-11.31, 1.613, 5.5], [-8.078, -1.619, 5.5], [-8.078, 1.613, 5.5], [-8.078, 4.845, 5.5], [-4.846, -1.619, 5.5], [-4.846, 1.613, 5.5], [-4.846, 4.845, 5.5], [-1.614, 1.613, 5.5], [-11.31, -1.619, 5.5], [-8.078, -4.851, 5.5], [-12.927, -0.004, 5.533], [-9.695, -3.235, 5.533], [-9.695, -0.004, 5.533], [-9.695, 3.228, 5.533], [-6.463, -3.235, 5.533], [-6.463, -0.004, 5.533], [-6.463, 3.228, 5.533], [-3.231, -0.004, 5.533], [-3.231, 3.228, 5.533], [-6.463, 6.46, 5.533], [-12.928, 0.0, 7.819], [-9.696, -3.232, 7.819], [-9.696, 0.0, 7.819], [-9.696, 3.232, 7.819], [-6.464, -3.232, 7.819], [-6.464, 0.0, 7.819], [-6.464, 3.232, 7.819], [-3.232, 0.0, 7.819], [-3.232, 3.232, 7.819], [0.0, 0.0, 7.819], [-11.312, 1.616, 7.819], [-8.08, -1.616, 7.819], [-8.08, 1.616, 7.819], [-8.08, 4.848, 7.819], [-4.848, -1.616, 7.819], [-4.848, 1.616, 7.819], [-4.848, 4.848, 7.819], [-1.616, 1.616, 7.819], [-11.312, -1.616, 7.819], [-8.08, -4.848, 7.819], [-11.299, 1.573, 10.171], [-8.098, -1.582, 10.313], [-8.062, 1.558, 10.238], [-8.078, 4.862, 10.15], [-4.897, -1.601, 10.163], [-4.861, 1.611, 10.139], [-4.856, 4.89, 10.18], [-1.563, 1.613, 10.194], [-11.221, -1.611, 10.241], [-8.14, -4.841, 10.299], [-12.929, -0.007, 10.123], [-9.686, -3.233, 10.068], [-9.689, 0.021, 10.051], [-9.714, 3.23, 10.09], [-6.45, -3.253, 10.107], [-6.443, 0.01, 10.036], [-6.456, 3.25, 10.102], [-3.25, -0.01, 10.084], [-3.234, 3.255, 10.074], [-0.004, -0.021, 10.04], [-12.903, -0.012, 12.356], [-9.738, -3.346, 13.062], [-9.368, -0.078, 13.142], [-9.743, 3.136, 12.308], [-6.428, -3.182, 12.326], [-6.3, 0.406, 13.198], [-6.433, 3.328, 12.326], [-3.313, -0.044, 12.297], [-12.87, -3.215, 12.267], [-10.157, -6.565, 13.213], [-11.385, 1.645, 12.515], [-7.943, -1.684, 12.586], [-8.041, 1.782, 12.549], [-8.221, 4.728, 12.43], [-4.787, -1.69, 12.53], [-4.747, 1.757, 12.413], [-14.446, -1.67, 12.576], [-11.486, -4.892, 12.445], [-11.384, -1.641, 12.546], [-7.887, -4.815, 12.636], [-22.329, 0.648, 15.309], [-19.224, 1.983, 15.833], [-16.305, 3.067, 15.224], [-23.098, -2.349, 15.914], [-20.041, -1.206, 15.862], [-16.952, -0.081, 15.293], [-14.206, 0.926, 16.008], [-20.872, -4.48, 15.931], [-17.864, -3.566, 15.911], [-14.98, -2.404, 15.939], [-18.474, 5.173, 15.905], [-25.326, -0.158, 15.292], [-23.265, -0.458, 18.232], [-20.311, 0.573, 18.266], [-17.24, 1.629, 18.099], [-14.36, 2.73, 18.389], [-21.108, -2.652, 18.276], [-18.126, -1.552, 18.156], [-15.225, -0.602, 18.339], [-12.266, 0.518, 18.304], [-19.013, -4.901, 18.28], [-22.478, 2.647, 18.301], [-19.506, 3.735, 18.281], [-16.461, 4.828, 18.139], [-22.157, 0.844, 20.84], [-19.195, 1.922, 20.84], [-16.232, 2.999, 20.84], [-22.965, -2.388, 20.84], [-20.003, -1.31, 20.84], [-17.04, -0.233, 20.84], [-14.077, 0.844, 20.84], [-20.811, -4.542, 20.84], [-17.848, -3.465, 20.84], [-14.885, -2.388, 20.84], [-18.387, 5.153, 20.84], [-25.12, -0.233, 20.84], [-23.414, -0.592, 23.354], [-20.451, 0.485, 23.354], [-17.489, 1.562, 23.354], [-14.526, 2.64, 23.354], [-21.259, -2.747, 23.354], [-18.297, -1.67, 23.354], [-15.334, -0.592, 23.354], [-12.372, 0.485, 23.354], [-19.105, -4.902, 23.354], [-22.606, 2.64, 23.354], [-19.643, 3.717, 23.354], [-16.681, 4.794, 23.354]]}, "structure_relaxed_by_DFT": {"cell_angstrom": [[-6.464, 6.464, 0.0], [-9.696, -6.464, 0.0], [0.0, 0.0, 28.854]], "elements": ["F", "F", "F", "F", "F", "F", "F", "F", "F", "F", "Na", "Na", "Na", "Na", "Na", "Na", "Na", "Na", "Na", "Na", "F", "F", "F", "F", "F", "F", "F", "F", "F", "F", "Na", "Na", "Na", "Na", "Na", "Na", "Na", "Na", "Na", "Na", "F", "F", "F", "F", "F", "F", "F", "F", "F", "F", "Na", "Na", "Na", "Na", "Na", "Na", "Na", "Na", "Na", "Na", "F", "F", "F", "F", "F", "F", "F", "F", "F", "F", "Na", "Na", "Na", "Na", "Na", "Na", "Na", "Na", "Na", "Na", "Hf", "Hf", "Hf", "Hf", "Hf", "Hf", "Hf", "Hf", "Hf", "Hf", "Hf", "Hf", "Hf", "Hf", "Hf", "Hf", "Hf", "Hf", "Hf", "Hf", "Hf", "Hf", "Hf", "Hf", "Hf", "Hf", "Hf", "Hf", "Hf", "Hf", "Hf", "Hf", "Hf", "Hf", "Hf", "Hf", "Hf", "Hf", "Hf", "Hf", "Hf", "Hf", "Hf", "Hf", "Hf", "Hf", "Hf", "Hf"], "positions_angstrom": [[-11.31, 1.613, 5.5], [-8.078, -1.619, 5.5], [-8.078, 1.613, 5.5], [-8.078, 4.845, 5.5], [-4.846, -1.619, 5.5], [-4.846, 1.613, 5.5], [-4.846, 4.845, 5.5], [-1.614, 1.613, 5.5], [-11.31, -1.619, 5.5], [-8.078, -4.851, 5.5], [-12.927, -0.004, 5.533], [-9.695, -3.235, 5.533], [-9.695, -0.004, 5.533], [-9.695, 3.228, 5.533], [-6.463, -3.235, 5.533], [-6.463, -0.004, 5.533], [-6.463, 3.228, 5.533], [-3.231, -0.004, 5.533], [-3.231, 3.228, 5.533], [-6.463, 6.46, 5.533], [-12.928, 0.0, 7.819], [-9.696, -3.232, 7.819], [-9.696, 0.0, 7.819], [-9.696, 3.232, 7.819], [-6.464, -3.232, 7.819], [-6.464, 0.0, 7.819], [-6.464, 3.232, 7.819], [-3.232, 0.0, 7.819], [-3.232, 3.232, 7.819], [0.0, 0.0, 7.819], [-11.312, 1.616, 7.819], [-8.08, -1.616, 7.819], [-8.08, 1.616, 7.819], [-8.08, 4.848, 7.819], [-4.848, -1.616, 7.819], [-4.848, 1.616, 7.819], [-4.848, 4.848, 7.819], [-1.616, 1.616, 7.819], [-11.312, -1.616, 7.819], [-8.08, -4.848, 7.819], [-11.286, 1.58, 10.104], [-8.104, -1.575, 10.28], [-8.056, 1.555, 10.19], [-8.077, 4.882, 10.1], [-4.895, -1.593, 10.1], [-4.872, 1.622, 10.096], [-4.865, 4.907, 10.105], [-1.562, 1.627, 10.176], [-11.216, -1.601, 10.196], [-8.147, -4.83, 10.217], [-12.926, 0.004, 10.098], [-9.691, -3.225, 10.092], [-9.685, 0.029, 10.072], [-9.705, 3.244, 10.064], [-6.441, -3.253, 10.083], [-6.437, 0.012, 10.059], [-6.462, 3.26, 10.084], [-3.251, 0.007, 10.072], [-3.242, 3.27, 10.064], [-0.01, -0.009, 10.062], [-12.907, 0.024, 12.267], [-9.722, -3.316, 13.154], [-9.313, -0.112, 13.212], [-9.723, 3.149, 12.224], [-6.431, -3.184, 12.24], [-6.326, 0.409, 13.266], [-6.442, 3.356, 12.256], [-3.333, -0.017, 12.234], [-12.889, -3.17, 12.209], [-10.124, -6.479, 13.228], [-11.366, 1.681, 12.535], [-7.925, -1.717, 12.613], [-8.027, 1.82, 12.583], [-8.218, 4.77, 12.447], [-4.765, -1.698, 12.556], [-4.768, 1.79, 12.434], [-14.471, -1.624, 12.59], [-11.529, -4.852, 12.501], [-11.418, -1.598, 12.6], [-7.898, -4.823, 12.651], [-22.283, 0.673, 15.366], [-19.221, 1.927, 15.903], [-16.256, 3.072, 15.315], [-22.967, -2.358, 15.943], [-19.946, -1.218, 15.874], [-16.901, -0.054, 15.317], [-14.115, 0.892, 15.995], [-20.842, -4.553, 15.965], [-17.864, -3.536, 16.01], [-14.959, -2.43, 15.985], [-18.447, 5.144, 15.967], [-25.285, -0.211, 15.34], [-23.241, -0.506, 18.213], [-20.33, 0.493, 18.257], [-17.238, 1.607, 18.132], [-14.354, 2.68, 18.33], [-20.991, -2.699, 18.254], [-18.057, -1.51, 18.161], [-15.204, -0.576, 18.307], [-12.238, 0.485, 18.311], [-19.0, -5.037, 18.253], [-22.443, 2.577, 18.282], [-19.501, 3.701, 18.293], [-16.439, 4.779, 18.157], [-22.193, 0.837, 20.831], [-19.23, 1.914, 20.831], [-16.268, 2.991, 20.831], [-23.001, -2.395, 20.831], [-20.038, -1.318, 20.831], [-17.076, -0.241, 20.831], [-14.113, 0.837, 20.831], [-20.846, -4.55, 20.831], [-17.884, -3.473, 20.831], [-14.921, -2.395, 20.831], [-18.423, 5.146, 20.831], [-25.156, -0.241, 20.831], [-23.45, -0.6, 23.345], [-20.487, 0.478, 23.345], [-17.525, 1.555, 23.345], [-14.562, 2.632, 23.345], [-21.295, -2.754, 23.345], [-18.333, -1.677, 23.345], [-15.37, -0.6, 23.345], [-12.408, 0.478, 23.345], [-19.141, -4.909, 23.345], [-22.642, 2.632, 23.345], [-19.679, 3.71, 23.345], [-16.717, 4.787, 23.345]]}, "notes_on_the_results": {"warnings": ["The ceramic's top, from which the height is taken, is at its highest F, and 0.83 Å above the bare face's. Of the atoms in its outer 1 Å, 4 of 10 F have risen by 0.75 to 0.86 Å, 8 of 10 Na have risen by 0.12 to 0.27 Å and 6 of 10 F have sunk by 0.13 to 0.19 Å. The rest have kept their heights within 0.1 Å."]}, "run_times": ["search of a film's placings with PET-MAD (128 atoms): 88 s on 16 vCPUs (AMD EPYC).", "r²SCAN+rVV10 relaxation of a slab, 5 runs (48 to 128 atoms): 40 to 1,219 s each on 16 vCPUs (AMD EPYC, Intel Xeon).", "r²SCAN+rVV10 levels of a slab (128 atoms): 134 s on 16 vCPUs (AMD EPYC)."]}